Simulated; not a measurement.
{"formula": "NaAlSe2", "space_group": "I4/mcm", "property": "band gap", "method": {"name": "HSE06, without phonons or spin–orbit coupling, but for the values that name the coupling", "program": "dft", "known_error": "In our tests on 150 semiconductors to which it gave 1 to 4 eV, HSE06 missed the measured gap by 0.3 eV on average, and was up to about 1 eV too narrow in ionic ones."}, "notes": ["Coordinates of k are in the reciprocal axes of the conventional cell.", "The remaining notes are on the crystal's structure and ground state.", "A real form can lie above another if it is made at high pressure or temperature. DFT can also misrank two forms, as r²SCAN puts rutile above anatase, and hcp Co above bcc."], "caution": "The crystal's structure or ground state is in some doubt; see the notes after the results.", "values": {"band_gap_eV": 3.21, "gap_type": "indirect", "valence_top_at": "zone-boundary point k = (1, 0, 0)", "conduction_bottom_at": "Γ", "least_direct_gap_eV": 3.51, "least_direct_gap_at": "Γ", "band_gap_with_spin_orbit_eV": 3.2}, "structure": {"cell": {"a": 7.64, "c": 6.339}, "sites": [["Na", "4a", 0, 0, 0.25], ["Al", "4b", 0, 0.5, 0.25], ["Se", "8h", 0.1681, 0.6681, 0]], "relaxed_in": "r²SCAN", "starting_structure": "a calculated one from the Materials Project"}, "ground_state": {"method": "r²SCAN", "program": "dft", "energy_above_hull_meV_per_atom": 24, "band_gap_eV": 2.99, "magnetic_order": "none"}, "notes_on_the_results": {"notes": ["The gap with spin–orbit coupling is HSE06's, less the 0.01 eV that the coupling takes from the gap in r²SCAN on this structure.", "The remaining notes are on the crystal's structure and ground state.", "The crystal lies 24 meV per atom above another structure of this formula, one from our own calculations in space group I-42d."]}, "run_times": {"this_property": ["HSE06 single point with band energies (8 atoms, 45 k-points, bands at 3 k-points): 15 s on 16 vCPUs (AMD EPYC).", "r²SCAN+SOC single point with band energies (8 atoms, 45 k-points, with a search for the band edges over many further k-points): 10 s on 16 vCPUs (AMD EPYC).", "Together these used 6.7 vCPU-minutes.", "Of these, the runs added for a study of the band edges with spin–orbit coupling (methods run: r²SCAN+SOC) used 2.7 vCPU-minutes.", "A calculation may also rest on runs that weren't added for it."]}}